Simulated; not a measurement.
{"material": "Pt3Al", "space_group": "I4/mcm (140)", "method": "Plane-wave PAW DFT in our DFT code, on a perfect, fully ordered crystal, which may really be disordered, or stable only at another pressure or temperature. The main method, r²SCAN, relaxed it at 0 K within its space group, and searched its primitive cell for a lower electronic or magnetic state. Its Fermi surface is in r²SCAN, PBEsol, LAK (the meta-GGA of Lebeda, Aschebrock and Kümmel), HSE06 and r²SCAN with spin–orbit coupling, all from that structure and any moments, with no further search. Spin–orbit coupling is left out unless it's named. The interpolated bands were cut into sheets at a row of energies, for a thermal mean at 295 K, and Chambers's formula was summed over the electrons' semiclassical orbits on them, without magnetic breakdown. Except in any section on phonons, the scattering isn't calculated. Every state is assumed to have either the same mean free path λ or the same relaxation time, whose size then cancels from the weak-field Hall coefficient. In r²SCAN, LAK and HSE06 the sheets are the program's coarser ones, since the run with the usual ones failed. The Hall tensors for assumed scattering in r²SCAN, LAK and HSE06, at 295 K, and any bands' parts of them, come instead from further runs, in which our own code summed the weak-field limit of Chambers's formula over the sheets' triangles, with no orbits. Those sheets were cut at the usual accuracy, though in LAK without the program's optional refinement.", "definitions": "The Hall tensor R is that of E = (R B) × J, and is negative for electrons. Its mean is a third of its trace. The Hall density is 1/|eR|, from that mean, and counts the carriers only for a single round pocket. ρλ is the resistivity times an equal path, and its mean is that of the mean conductivity. The Hall mobility is the size of the mean R over the mean resistivity, so in an anisotropic metal it mixes directions. It's left out where the anisotropy is extreme, or puts it above the mobility for every choice of axes. The ballistic conductance is per area of the named plane. x lies along a, y in the plane of a and b, and z at right angles to both.", "tests": "Our tests, as shares of a Hall tensor's largest component (or of 0.5e-10 m³/C, if that is more), for assumed scattering: in the main method, finer meshes and sheets moved about 4,000 metals' tensors at 0 K by a median 0.3%, about one in 100 by over 10%, and the worst by 56%. Our own sum over the triangles stands in for the orbits where the usual sheets failed, where ρλ differs over tenfold between directions, or where the tensors at 0 and 295 K lie very far apart. In PBEsol, VASP with BoltzTraP2 repeated 131 cells of up to 8 atoms within a median 2.5% for equal paths and 5% for equal times, though a tenth were over about 20% off, and the worst 73%. The finer settings moved the mean transverse magnetoresistance at 100 T nm by a median 0.3% of itself and up to 20%, where it's over 0.001%. HSE06's k-mesh is twice as coarse as the others', and neither it nor the phonons' meshes were tested.", "lab_check": "Our Hall coefficients missed their lab check, which was fixed beforehand for equal paths. In 15 nonmagnetic compounds at room temperature, two of them silicides and none an aluminide, the main method's differed from the measured ones by a median 59%, with one sign wrong, and 5 of 14 elements' signs were wrong too. For equal times the compounds' differed by 57%, with no sign wrong. With the phonons' own scattering they differed by 39%, with no sign wrong, in the 14 that gave a value. Most of the measurements are of films or were read off figures, and three doubtful ones were left out. Other studies of three of our worst misses, which we looked for only afterwards, differ from those used by up to tenfold and lie nearer to ours, so these figures may overstate our errors up to twofold.", "series": ["The Al–Pt system: Hall coefficients", "Crystals in I4/mcm with 2+4 Pt and 2 X in the primitive cell: Hall coefficients"], "doubts": ["Some of these results are doubtful; see the notes after them."], "with_the_phonons'_scattering": {"method": "The linearised Boltzmann equation was solved at 295 K, at each functional's own 0 K lattice and without spin–orbit coupling, with harmonic phonons and their couplings from density-functional perturbation theory. It leaves out thermal expansion, anharmonicity, defects and all other scattering. The mean free path is ρλ over the resistivity, averaged over three axes.", "no_result": {"r²SCAN": "Its harmonic phonons have imaginary modes, of up to 4.5i meV, beside which the scattering has no converged value."}}, "Hall_coefficient_at_295_K_for_assumed_scattering_1e-10_m3_C": {"r²SCAN": {"equal_mean_free_paths": {"field along a": -0.415, "field along c": 0.835, "mean": 0.002}, "equal_relaxation_times": {"field along a": 0.646, "field along c": 2.46, "mean": 1.25}}, "PBEsol": {"equal_mean_free_paths": {"field along a": -0.755, "field along c": 0.664, "mean": -0.282}, "equal_relaxation_times": {"field along a": 0.27, "field along c": 2.25, "mean": 0.932}}, "LAK": {"equal_mean_free_paths": {"field along a": -0.453, "field along c": 0.719, "mean": -0.062}, "equal_relaxation_times": {"field along a": 0.636, "field along c": 2.36, "mean": 1.21}}, "HSE06": {"equal_mean_free_paths": {"field along a": -0.171, "field along c": 0.272, "mean": -0.023}, "equal_relaxation_times": {"field along a": 0.69, "field along c": 2.08, "mean": 1.15}}, "r²SCAN with spin–orbit coupling": {"equal_mean_free_paths": {"field along a": -1.02, "field along c": 0.997, "mean": -0.345}, "equal_relaxation_times": {"field along a": -0.049, "field along c": 2.79, "mean": 0.897}}}, "its_mean_for_equal_paths": {"sign": "It's within 0.05e-10 m³/C of zero in at least one method, so its sign is unsure.", "range_across_methods_1e-10_m3_C": 0.347, "as_percent_of_their_mean_size": 240.0, "equal_times_give_the_opposite_sign_in": ["PBEsol", "LAK", "r²SCAN with spin–orbit coupling"]}, "by_band_in_r²SCAN_for_equal_paths": {"about": "The bands near the Fermi level, upwards in energy, but for those with next to no part. Two that a screw axis sticks together on a face of the zone count as one.", "bands": [{"percent_of_the_conductivity": 1.0, "part_of_the_mean_Hall_coefficient_1e-10_m3_C": 0.526}, {"percent_of_the_conductivity": 45.9, "part_of_the_mean_Hall_coefficient_1e-10_m3_C": 0.611}, {"percent_of_the_conductivity": 53.1, "part_of_the_mean_Hall_coefficient_1e-10_m3_C": -1.14}]}, "magnetoresistance": {"about": "The rise of the resistivity in a field, in % and to no finer than 0.001, for equal paths. It depends only on the field times the path. A mean is over fields and currents along x, y and z. These values have no lab check.", "transverse_mean": {"r²SCAN": {"100 T nm": 1.6, "1000 T nm": 33.0}, "PBEsol": {"100 T nm": 1.4, "1000 T nm": 31.0}, "LAK": {"100 T nm": 1.6, "1000 T nm": 32.0}, "HSE06": {"100 T nm": 1.7, "1000 T nm": 33.0}, "r²SCAN with spin–orbit coupling": {"100 T nm": 0.8, "1000 T nm": 28.0}}, "longitudinal_mean": {"r²SCAN": {"100 T nm": 0.89, "1000 T nm": 19.0}, "PBEsol": {"100 T nm": 0.74, "1000 T nm": 18.0}, "LAK": {"100 T nm": 0.89, "1000 T nm": 19.0}, "HSE06": {"100 T nm": 0.98, "1000 T nm": 19.0}, "r²SCAN with spin–orbit coupling": {"100 T nm": 0.48, "1000 T nm": 16.0}}, "in_r²SCAN_at_100_T_nm": {"field along x": {"current along x": 0.9, "current along y": 1.4, "current along z": 1.2}, "field along y": {"current along x": 1.4, "current along y": 0.9, "current along z": 1.2}, "field along z": {"current along x": 2.0, "current along y": 2.0, "current along z": 0.86}}}, "Fermi_surface": {"r²SCAN": {"rho_lambda_1e-16_ohm_m2": {"along a": 11.7, "along c": 15.4, "mean": 12.7}, "mean_speed_1e5_m_s": 4.99, "ballistic_conductance_1e15_S_m2": {"(001)": 0.508, "(100)": 0.595, "(110)": 0.62, "(101)": 0.59, "(111)": 0.605}}, "PBEsol": {"rho_lambda_1e-16_ohm_m2": {"along a": 11.9, "along c": 15.4, "mean": 12.9}, "mean_speed_1e5_m_s": 4.66, "ballistic_conductance_1e15_S_m2": {"(001)": 0.504, "(100)": 0.586, "(110)": 0.612, "(101)": 0.582, "(111)": 0.597}}, "LAK": {"rho_lambda_1e-16_ohm_m2": {"along a": 11.8, "along c": 15.3, "mean": 12.8}, "mean_speed_1e5_m_s": 5.03, "ballistic_conductance_1e15_S_m2": {"(001)": 0.509, "(100)": 0.594, "(110)": 0.618, "(101)": 0.589, "(111)": 0.603}}, "HSE06": {"rho_lambda_1e-16_ohm_m2": {"along a": 11.9, "along c": 15.2, "mean": 12.8}, "mean_speed_1e5_m_s": 6.04, "ballistic_conductance_1e15_S_m2": {"(001)": 0.512, "(100)": 0.589, "(110)": 0.61, "(101)": 0.586, "(111)": 0.599}}, "r²SCAN with spin–orbit coupling": {"rho_lambda_1e-16_ohm_m2": {"along a": 12.5, "along c": 16.0, "mean": 13.5}, "mean_speed_1e5_m_s": 4.44, "ballistic_conductance_1e15_S_m2": {"(001)": 0.482, "(100)": 0.556, "(110)": 0.59, "(101)": 0.55, "(111)": 0.575}}}, "at_0_K": {"Hall_coefficient_1e-10_m3_C": {"r²SCAN": {"equal_mean_free_paths": {"field along a": -0.311, "field along c": 0.688, "mean": 0.022}, "equal_relaxation_times": {"field along a": 0.595, "field along c": 2.29, "mean": 1.16}}}, "largest_change_of_a_component_with_finer_meshes_and_sheets_in_r²SCAN": {"equal_mean_free_paths": {"1e-10_m3_C": 0.002, "percent_of_the_largest_component": 0.3}, "equal_relaxation_times": {"1e-10_m3_C": 0.002, "percent_of_the_largest_component": 0.1}}}, "copper_calculated_likewise": {"Hall_coefficient_at_295_K_1e-10_m3_C": {"with_the_phonons'_scattering": {"r²SCAN": -0.399, "PBEsol": -0.389, "RPBE": -0.477}, "equal_mean_free_paths": {"r²SCAN": -0.357, "PBEsol": -0.358, "LAK": -0.35, "HSE06": -0.375}, "equal_relaxation_times": {"r²SCAN": -0.452, "PBEsol": -0.453, "LAK": -0.444, "HSE06": -0.472}}, "transverse_magnetoresistance_at_100_T_nm_percent": {"r²SCAN": 0.027, "PBEsol": 0.027, "LAK": 0.027, "HSE06": 0.028}}, "structure_in_r²SCAN": {"conventional_cell": {"lengths_A": [5.4724, 5.4724, 7.886], "angles_deg": [90.0, 90.0, 90.0]}, "primitive_vectors_A": [[-2.7362, 2.7362, 3.943], [2.7362, -2.7362, 3.943], [2.7362, 2.7362, -3.943]], "fractional_sites": [["Pt", 0.25, 0.25, 0.0], ["Pt", 0.75, 0.75, 0.0], ["Pt", 0.7097, 0.2097, 0.9194], ["Pt", 0.2903, 0.7903, 0.0806], ["Pt", 0.2097, 0.2903, 0.5], ["Pt", 0.7903, 0.7097, 0.5], ["Al", 0.75, 0.25, 0.5], ["Al", 0.25, 0.75, 0.5]]}, "notes_on_the_results": {"doubts": ["In HSE06 the program warned of a possible lower state, with a gap or unpaired spins, though true metals can get that warning too. None was searched for.", "Its lattice has imaginary harmonic phonons at 295 K in r²SCAN, of up to 4.5i meV. Whether the real crystal keeps this structure wasn't calculated. In r²SCAN the program warned that its phonons hadn't converged with their meshes.", "For a field along at least one axis, the Hall coefficient's sign depends on the scattering.", "In r²SCAN its bands' parts of the mean Hall coefficient for equal paths nearly cancel, so unequal scattering could change even its sign."]}, "run_times": ["r²SCAN relaxation of the crystal, with a search for lower electronic states, in our DFT code (8 atoms): 735 s on 32 vCPUs (AMD EPYC 9755).", "r²SCAN Fermi sheets at 295 K, with their orbits in a magnetic field, in our DFT code, in which at least one calculation stopped for want of memory: 104 s on 16 vCPUs (AMD EPYC 9755).", "r²SCAN Fermi sheets at 295 K, with their orbits in a magnetic field, in our DFT code (8 atoms): 55 s on 16 vCPUs (AMD EPYC).", "r²SCAN Fermi sheets at 0 K, with their orbits in a magnetic field, in our DFT code, 2 runs (8 atoms): 98 to 129 s each on 16 vCPUs (AMD EPYC 9R45, Intel Xeon).", "PBEsol Fermi sheets at 295 K, with their orbits in a magnetic field, in our DFT code (8 atoms): 208 s on 16 vCPUs (AMD EPYC 9R45).", "LAK Fermi sheets at 295 K, with their orbits in a magnetic field, in our DFT code, in which at least one calculation stopped for want of memory: 127 s on 16 vCPUs (Intel Xeon).", "LAK Fermi sheets at 295 K, with their orbits in a magnetic field, in our DFT code (8 atoms): 83 s on 16 vCPUs (Intel Xeon).", "HSE06 Fermi sheets at 295 K, with their orbits in a magnetic field, in our DFT code, in which at least one calculation stopped for want of memory: 114 s on 16 vCPUs (AMD EPYC).", "HSE06 Fermi sheets at 295 K, with their orbits in a magnetic field, in our DFT code (8 atoms): 178 s on 16 vCPUs (Intel Xeon).", "r²SCAN with spin–orbit coupling Fermi sheets at 295 K, with their orbits in a magnetic field, in our DFT code (8 atoms): 251 s on 16 vCPUs (Intel Xeon).", "r²SCAN phonons and their Hall coefficient, in our DFT code (8 atoms): 3,312 s on 32 vCPUs (AMD EPYC).", "r²SCAN Fermi sheets at 295 K, for the sum over their triangles, in our DFT code (8 atoms): 235 s on 16 vCPUs (AMD EPYC).", "LAK Fermi sheets at 295 K, for the sum over their triangles, in our DFT code (8 atoms): 72 s on 16 vCPUs (Intel Xeon).", "HSE06 Fermi sheets at 295 K, for the sum over their triangles, in our DFT code, 2 runs (8 atoms): 282 to 461 s each on 16 vCPUs (AMD EPYC, Intel Xeon)."]}